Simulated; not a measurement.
{"material": "amorphous SiO₂/largely crystalline HfO₂ with an oxide layer of 75% Sr and 25% Nd", "family": "dipole layers between amorphous silica and largely crystalline hafnia", "design": {"dopant": "Nd", "codopant": "Sr", "share": 75}, "added_cations_1e14_per_cm2": {"Nd": 1.81, "Sr": 5.44}, "method": "Learned potentials made this structure. NEP89 quenched the two films, and PET-MAD relaxed them, and then, with every mass set to 25 u, melted the middle of the stack at 5000 K, held it at 3200 K for 4.5 ps, cooled it to 1400 K in 9 ps and then to 100 K, and relaxed it. r²SCAN in our DFT code at 500 eV (PAW, Γ point, dipole correction) then relaxed it for up to 12 steps, towards 0.12 eV/Å. Atoms tagged 0 stayed where the potentials put them, and those tagged 2 moved as one body. The undoped stacks' and crystalline oxides' values were calculated beforehand in our DFT code, with the same PAW files. A threshold shift is the vacuum step of a blank, which is the same stack with a layer of HfO₂, less this stack's. The learned potential is poor for open 4f shells, so it melted La in place of Nd, and only the DFT relaxation tells the two apart. There Nd is trivalent, with its 4f electrons held in the core, so their levels are left out of the gap.", "check_against_measurements": "This method missed its check: for six elements, differences between mean shifts were 0.32 V off, where 0.25 was allowed and predicting no change gives 0.44. That supports a large change's direction, and not its size. The other quantities are unchecked. No measured shift was compared for Nd. Measured with Sr alone, in other stacks: the most negative of five caps of unknown dose (Kirsch et al., Applied Physics Letters, 2008), whose shifts were 0.25 to 0.6 V in size (Sivasubramani et al., VLSI Symposium 2007).", "limits": "There is no silicon channel, gate metal or fixed charge, and the layer was put at the interface by hand. The potentials have no explicit long-range electrostatics. PET-MAD's energies favour large dipoles more than r²SCAN's do, so it probably exaggerates differences between layers. The slab's free faces can set its gap. The melt's height is fixed by an assumed volume for each oxide, which the added thickness mostly repeats.", "note": "This is one small glass. Its step scatters from glass to glass by 0.6 to 1.2 V, depending on the layer, so only the mean of many is a prediction. A state's shares are as our DFT code divides it among the atoms, and another division would give other shares.", "caution": "Some of these results are doubtful; see the notes after them.", "zero_of_the_shifts": "The blank only adds HfO₂ to HfO₂, which should shift nothing, yet its vacuum step lies 0.26 ± 0.05 V from that of the stack with no layer, for an unknown cause. So the zero of these shifts is unsure by about that much, and those from the blank were mostly more negative than the measured ones.", "threshold_shift_of_all_cells_V": {"mean": -0.955, "standard_error": 0.083, "cells": 128, "mean_from_the_stack_with_no_layer": -0.69}, "r2SCAN": {"vacuum_step_hafnia_less_silica_eV": -0.613, "slab_gap_eV": 4.302, "highest_filled_state_shares": {"O": 0.94, "Si": 0.04, "Hf": 0.0, "Nd": 0.0, "Sr": 0.02}, "lowest_empty_state_shares": {"O": 0.43, "Si": 0.01, "Hf": 0.53, "Nd": 0.02, "Sr": 0.01}, "threshold_shift_V": -0.558, "largest_force_left_eV_per_angstrom": 0.108, "dopants": {"Nd": {"effective_coordination_number": 6.11, "oxygen_bond_angstrom": 2.459, "share_of_its_oxygens_on_Si": 0.31, "share_of_its_oxygens_on_Hf": 0.69}, "Sr": {"effective_coordination_number": 5.13, "oxygen_bond_angstrom": 2.522, "share_of_its_oxygens_on_Si": 0.77, "share_of_its_oxygens_on_Hf": 0.35}}, "Si_O_Si_bridges": 41, "oxygens_on_one_Si": 14, "O_O_bonds": 0}, "structure_from_the_learned_potentials": {"cell_angstrom": [10.5, 10.5, 29.0], "elements": "O O O O O Si Si O O O O O O O Si O O Si O O O Si Si Si Si O O Si O O O Si O Si O O O O O O O Si O O O Si O Si O O Si Si O O Si O Si O O Si Si O O O Si O Si O O Si O Si Hf Hf Hf Hf Hf O O O O Hf O O Hf O Hf Hf Hf O O O O Hf O Hf O O O O O O O O O O O O O O O Hf Hf O Hf O Hf O O O Hf O Hf O O O O Hf O Hf O Hf Hf Hf O O O O O O O O O Hf O O Nd Sr Sr Sr Nd Sr O O O O O Sr Sr O O", "tags": "11101111001111100001111010001011000001101101100001000001001011000110000121212121212221212211122211122221221121121221221211112211111121221221221111111111111111111", "positions_angstrom": [[3.974, 3.032, 15.469], [2.267, 7.649, 10.365], [2.046, 5.029, 10.118], [6.349, 4.383, 5.721], [7.076, 8.775, 9.487], [4.531, 7.139, 12.904], [1.97, 6.315, 11.21], [4.877, 6.403, 14.333], [3.03, 7.819, 6.073], [0.044, 4.913, 8.451], [10.128, 0.36, 9.881], [8.176, 9.233, 11.93], [1.637, 2.176, 13.781], [4.463, 8.736, 13.033], [4.927, 2.09, 16.336], [4.617, 9.996, 6.241], [5.6, 1.878, 5.727], [1.66, 4.864, 8.507], [2.139, 3.711, 7.475], [5.586, 6.792, 11.692], [8.091, 6.734, 10.92], [5.961, 3.236, 11.618], [2.45, 8.879, 9.375], [7.954, 4.515, 5.985], [6.612, 6.052, 10.72], [3.749, 8.804, 8.422], [10.024, 2.492, 7.407], [2.183, 3.877, 5.854], [5.954, 2.402, 10.182], [4.959, 3.397, 7.8], [10.102, 1.146, 15.011], [10.331, 1.75, 10.666], [3.728, 3.622, 5.424], [8.817, 10.15, 6.121], [9.662, 0.844, 5.389], [1.021, 2.878, 5.259], [1.15, 9.013, 8.42], [3.791, 1.123, 11.922], [6.291, 6.358, 9.145], [2.187, 6.271, 7.912], [4.607, 3.911, 11.988], [2.826, 1.225, 10.667], [5.723, 0.973, 8.2], [9.649, 8.349, 9.824], [2.501, 10.188, 10.272], [6.803, 7.678, 8.272], [1.872, 5.429, 5.446], [10.202, 9.527, 8.904], [5.679, 7.827, 7.103], [1.417, 2.062, 10.742], [5.149, 3.364, 6.172], [10.038, 2.383, 5.779], [9.385, 9.998, 7.622], [8.171, 4.303, 7.6], [5.798, 0.552, 6.618], [3.514, 1.897, 9.352], [9.48, 3.697, 8.348], [8.848, 3.365, 5.239], [9.88, 1.827, 12.268], [4.233, 8.568, 6.908], [8.254, 8.336, 10.636], [9.497, 2.994, 9.88], [7.244, 10.468, 6.238], [8.555, 5.945, 5.468], [9.135, 7.288, 6.188], [3.129, 6.36, 12.386], [5.007, 2.235, 8.91], [8.223, 7.359, 7.547], [0.26, 7.228, 6.365], [1.817, 6.752, 6.401], [8.934, 8.699, 5.386], [0.386, 1.228, 13.547], [0.924, 1.351, 23.325], [7.804, 6.638, 18.485], [3.518, 3.101, 22.24], [1.146, 7.091, 16.932], [8.766, 6.601, 22.217], [6.879, 6.549, 16.581], [2.402, 4.85, 21.945], [1.4, 8.016, 18.715], [7.647, 4.852, 21.932], [4.858, 4.697, 19.656], [4.889, 3.105, 23.714], [7.331, 10.095, 23.75], [6.183, 1.35, 23.336], [0.334, 10.449, 18.378], [3.519, 6.603, 22.237], [10.264, 4.661, 19.479], [8.764, 10.101, 22.216], [2.075, 3.099, 23.761], [8.869, 4.787, 17.862], [3.963, 6.555, 20.072], [8.285, 9.778, 15.622], [6.183, 4.851, 23.334], [10.133, 3.101, 23.692], [0.928, 4.848, 23.327], [6.392, 2.798, 16.684], [8.738, 1.566, 17.863], [9.272, 6.621, 19.988], [4.928, 1.357, 21.755], [4.929, 8.351, 21.753], [7.332, 6.601, 23.748], [2.074, 6.601, 23.754], [6.062, 2.71, 19.527], [7.648, 8.35, 21.929], [10.175, 1.354, 21.735], [8.822, 3.134, 20.051], [6.502, 7.864, 19.203], [10.176, 8.355, 21.737], [6.756, 5.075, 19.187], [3.568, 10.075, 20.146], [6.185, 8.348, 23.332], [8.433, 5.724, 15.378], [7.331, 3.102, 23.75], [0.927, 8.352, 23.325], [8.413, 6.683, 13.72], [3.516, 10.104, 22.236], [4.887, 10.104, 23.708], [4.382, 4.924, 17.725], [2.073, 10.102, 23.758], [7.538, 3.202, 18.322], [0.972, 5.452, 18.17], [9.956, 1.378, 19.497], [9.043, 10.143, 20.172], [10.134, 6.602, 23.691], [4.888, 6.603, 23.713], [3.601, 3.145, 20.096], [10.228, 8.586, 19.519], [5.331, 0.676, 15.594], [4.607, 6.351, 16.367], [2.651, 6.225, 16.012], [4.619, 8.417, 19.512], [8.765, 3.102, 22.217], [4.624, 1.29, 19.569], [2.4, 1.353, 21.942], [10.176, 4.849, 21.739], [10.226, 6.452, 15.666], [2.403, 8.355, 21.944], [4.926, 4.856, 21.754], [9.111, 8.26, 17.872], [10.132, 10.107, 23.69], [7.647, 1.35, 21.939], [0.739, 8.92, 15.823], [9.97, 10.25, 16.51], [6.971, 4.522, 11.14], [0.595, 6.309, 12.059], [6.456, 9.431, 16.886], [3.21, 0.134, 14.02], [9.206, 4.662, 12.258], [2.335, 3.559, 17.396], [10.107, 8.167, 13.574], [3.044, 4.104, 13.591], [8.59, 4.014, 14.554], [0.746, 2.923, 19.182], [4.463, 8.038, 17.413], [5.718, 10.286, 18.814], [0.798, 10.208, 13.157], [5.954, 10.442, 11.581], [7.701, 1.821, 14.692], [4.048, 1.755, 17.687], [6.699, 2.184, 12.579]]}, "structure_after_r2SCAN": {"cell_angstrom": [10.5, 10.5, 29.0], "elements": "O O O O O Si Si O O O O O O O Si O O Si O O O Si Si Si Si O O Si O O O Si O Si O O O O O O O Si O O O Si O Si O O Si Si O O Si O Si O O Si Si O O O Si O Si O O Si O Si Hf Hf Hf Hf Hf O O O O Hf O O Hf O Hf Hf Hf O O O O Hf O Hf O O O O O O O O O O O O O O O Hf Hf O Hf O Hf O O O Hf O Hf O O O O Hf O Hf O Hf Hf Hf O O O O O O O O O Hf O O Nd Sr Sr Sr Nd Sr O O O O O Sr Sr O O", "tags": "11101111001111100001111010001011000001101101100001000001001011000110000121212121212221212211122211122221221121121221221211112211111121221221221111111111111111111", "positions_angstrom": [[3.854, 2.696, 14.988], [2.287, 7.661, 10.34], [1.989, 5.028, 10.124], [6.349, 4.383, 5.721], [7.051, 8.8, 9.451], [4.467, 7.06, 12.773], [1.9, 6.348, 11.173], [4.914, 6.206, 14.086], [3.03, 7.819, 6.073], [0.044, 4.913, 8.451], [10.137, 0.372, 9.844], [8.111, 9.231, 11.901], [1.452, 2.153, 13.761], [4.349, 8.648, 13.012], [4.815, 1.917, 15.981], [4.617, 9.996, 6.241], [5.6, 1.878, 5.727], [1.66, 4.864, 8.507], [2.139, 3.711, 7.475], [5.529, 6.849, 11.544], [8.058, 6.758, 10.83], [5.984, 3.268, 11.459], [2.454, 8.899, 9.369], [7.954, 4.515, 5.985], [6.592, 6.048, 10.659], [3.749, 8.804, 8.422], [10.024, 2.492, 7.407], [2.183, 3.877, 5.854], [6.115, 2.37, 10.086], [4.959, 3.397, 7.8], [9.952, 1.061, 14.894], [10.299, 1.754, 10.627], [3.728, 3.622, 5.424], [8.817, 10.15, 6.121], [9.662, 0.844, 5.389], [1.021, 2.878, 5.259], [1.15, 9.013, 8.42], [3.673, 1.223, 11.993], [6.283, 6.333, 9.082], [2.187, 6.271, 7.912], [4.596, 3.986, 11.5], [2.802, 1.252, 10.664], [5.723, 0.973, 8.2], [9.635, 8.373, 9.836], [2.54, 10.206, 10.275], [6.803, 7.678, 8.272], [1.872, 5.429, 5.446], [10.202, 9.527, 8.904], [5.679, 7.827, 7.103], [1.388, 2.088, 10.708], [5.149, 3.364, 6.172], [10.038, 2.383, 5.779], [9.385, 9.998, 7.622], [8.171, 4.303, 7.6], [5.798, 0.552, 6.618], [3.56, 1.921, 9.396], [9.48, 3.697, 8.348], [8.848, 3.365, 5.239], [9.773, 1.816, 12.188], [4.233, 8.568, 6.908], [8.21, 8.354, 10.591], [9.473, 3.002, 9.862], [7.244, 10.468, 6.238], [8.555, 5.945, 5.468], [9.135, 7.288, 6.188], [3.075, 6.274, 12.308], [5.045, 2.242, 8.912], [8.223, 7.359, 7.547], [0.26, 7.228, 6.365], [1.817, 6.752, 6.401], [8.934, 8.699, 5.386], [0.246, 1.175, 13.454], [0.671, 1.288, 22.908], [7.562, 6.563, 18.175], [3.266, 3.038, 21.823], [1.049, 7.003, 16.567], [8.514, 6.538, 21.799], [6.701, 6.568, 16.279], [2.15, 4.786, 21.527], [1.158, 7.914, 18.349], [7.394, 4.789, 21.515], [4.554, 4.616, 19.23], [4.637, 3.042, 23.296], [7.079, 10.032, 23.333], [5.931, 1.286, 22.919], [0.169, 10.361, 18.1], [3.267, 6.54, 21.82], [10.095, 4.585, 19.031], [8.512, 10.038, 21.798], [1.823, 3.035, 23.344], [8.658, 4.739, 17.48], [3.708, 6.488, 19.642], [8.197, 9.539, 15.158], [5.931, 4.788, 22.916], [9.881, 3.037, 23.274], [0.676, 4.785, 22.909], [6.183, 2.775, 16.334], [8.462, 1.431, 17.486], [9.082, 6.555, 19.574], [4.676, 1.294, 21.337], [4.676, 8.288, 21.336], [7.08, 6.538, 23.33], [1.822, 6.538, 23.336], [5.818, 2.648, 19.15], [7.396, 8.287, 21.512], [9.923, 1.291, 21.318], [8.607, 3.082, 19.646], [6.273, 7.794, 18.86], [9.924, 8.292, 21.32], [6.472, 5.003, 18.754], [3.306, 10.014, 19.73], [5.933, 8.285, 22.914], [8.28, 5.628, 15.146], [7.079, 3.039, 23.332], [0.675, 8.289, 22.907], [8.233, 6.551, 13.484], [3.264, 10.041, 21.819], [4.635, 10.041, 23.291], [4.106, 4.775, 17.284], [1.821, 10.038, 23.34], [7.302, 3.143, 17.983], [0.839, 5.321, 17.726], [9.706, 1.304, 19.116], [8.777, 10.077, 19.771], [9.882, 6.539, 23.274], [4.635, 6.539, 23.296], [3.339, 3.06, 19.68], [10.005, 8.531, 19.167], [5.348, 0.488, 15.364], [4.459, 6.27, 16.041], [2.537, 6.25, 15.555], [4.381, 8.374, 19.108], [8.512, 3.038, 21.8], [4.403, 1.198, 19.172], [2.148, 1.29, 21.524], [9.924, 4.786, 21.322], [10.045, 6.453, 15.387], [2.15, 8.291, 21.526], [4.674, 4.792, 21.336], [8.793, 8.329, 17.537], [9.879, 10.044, 23.273], [7.395, 1.287, 21.521], [0.592, 8.865, 15.546], [9.744, 10.086, 16.274], [7.028, 4.544, 11.104], [0.509, 6.419, 11.978], [6.383, 9.231, 16.598], [3.011, 0.024, 14.003], [9.248, 4.674, 12.143], [2.072, 3.352, 16.808], [9.845, 8.179, 13.477], [3.04, 3.806, 13.112], [8.576, 3.924, 14.371], [0.492, 2.828, 18.696], [4.296, 7.999, 17.026], [5.51, 10.199, 18.464], [0.664, 10.186, 13.0], [5.852, 10.406, 11.73], [7.635, 1.763, 14.554], [3.844, 1.636, 17.28], [6.53, 2.231, 12.547]]}, "notes_on_the_results": {"known_limit": "Where our DFT code holds a lanthanide's 4f shell in the core, it uses pslibrary's PAW files with an added f projector. That projector was set by agreement with VASP, so a repeat in VASP isn't wholly independent. "}, "run_times": ["melt and quench of 2 cells with the learned potential PET-MAD, 64 runs (161 atoms): 1,930 to 5,712 s each on 4 vCPUs (AMD EPYC, Intel Xeon).", "r²SCAN relaxation in our DFT code, 128 runs (161 atoms): 146 to 1,354 s each on 16 vCPUs (AMD EPYC, Intel Xeon).", "HSE06 single point in our DFT code, 4 runs (161 atoms): 535 to 1,103 s each on 16 vCPUs (AMD EPYC, Intel Xeon)."]}